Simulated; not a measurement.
{"formula": "BiAl2BO6", "space_group": "C2/c", "property": "refractive index and optical absorption", "method": {"name": "r²SCAN with spin–orbit coupling, by independent particles, with the shift that would give HSE06's gap without the coupling, and without excitons, local fields or phonons", "program": "dft", "known_error": "In our tests it missed 15 measured gaps of compounds of Tl, Pb or Bi by 0.4 eV on average, mostly too low, and eight refractive indices were 4% too high."}, "notes": ["Each transition is smeared by 0.1 eV, which limits how well an onset is placed.", "The remaining notes are on the crystal's structure and ground state.", "With spin–orbit coupling a gap in r²SCAN is usually too narrow, so it needn't be nearer the real one than the gap without."], "structure": {"cell": {"a": 10.354, "b": 8.589, "c": 5.941, "beta": 119.38}, "sites": [["Bi", "4e", 0, 0.1912, 0.25], ["Al", "8f", 0.2045, 0.432, 0.147], ["B", "4e", 0, 0.8141, 0.25], ["O", "8f", 0.0886, 0.2771, 0.9822], ["O", "8f", 0.1019, 0.0899, 0.7], ["O", "8f", 0.1706, 0.4212, 0.4162]], "relaxed_in": "r²SCAN", "starting_structure": "a calculated one from the Alexandria database"}, "values": {"refractive_index_at_long_wavelengths": 1.95, "electronic_permittivity": 3.81, "refractive_index_at_589_nm": 2.01, "refractive_index_at_589_nm_by_polarisation": {"nearly perpendicular to the bc plane": 1.95, "along b": 2.01, "at 4° from c": 2.05}, "birefringence_at_long_wavelengths": 0.094, "birefringence_at_589_nm": 0.099, "abbe_number": 24, "onset_of_direct_absorption_at_1_per_μm_eV": 4.35, "onset_above_band_gap_eV": 0.2, "onset_of_direct_absorption_at_10_per_μm_eV": 4.58, "direct_absorption_at_589_nm_per_μm": 0, "efficiency_of_an_ideal_solar_cell_0.5_μm_thick_by_direct_absorption_percent": 0.0}, "ground_state": {"method": "r²SCAN", "program": "dft", "energy_above_hull_meV_per_atom": 96, "magnetic_order": "none"}, "notes_on_the_results": {"notes": ["Every transition is moved up by 0.75 eV, which without the coupling would make the least direct gap 4.68 eV, as in HSE06. The coupling narrows r²SCAN's least direct gap by 0.53 eV, to 3.41 eV, which the shift makes 4.15 eV. It narrows r²SCAN's band gap by 0.52 eV, and the same change turns the 4.67 eV in HSE06 into 4.15 eV.", "Some polarisation reaches 1 per μm at 4.29 eV, and at 4.39 eV all of them do, a spread of 0.10 eV. The first polarisation lies along b and the last at 17° from a, 90° apart.", "Up to 11 eV, the mean ε₂, smoothed by 0.1 eV, has peaks of 3.9 at 4.9 eV, 2.9 at 6.1 eV, 3.4 at 8.3 eV and 2.9 at 9.5 eV.", "Without the coupling, by the same functional and shift, absorption would reach 1 per μm at 5.07 eV, which is 0.40 eV above its band gap of 4.67 eV; the spread between polarisations would be 0.13 eV; the index at 589 nm would be 1.95; the Abbe number would be 31.7; a film's efficiency would be 0.0%.", "The remaining notes are on the crystal's structure and ground state.", "Without spin–orbit coupling, a wide gap in r²SCAN of an oxide of Bi is typically within about 10% of the measured edge of absorption."]}, "run_times": {"this_property": ["r²SCAN single point (20 atoms, 45 k-points): 9 s on 4 vCPUs (AMD EPYC).", "HSE06 single point with band energies (20 atoms, 30 k-points, bands at 7 k-points): 22 s on 16 vCPUs (AMD EPYC).", "r²SCAN+SOC single point with band energies (20 atoms, 45 k-points, with a search for the band edges over many further k-points): 15 s on 16 vCPUs (AMD EPYC).", "r²SCAN+SOC single point with independent-particle optics (20 atoms, 75 k-points, 2,025-point k-mesh for the optics, 228 bands): 15 min on 16 vCPUs (AMD EPYC).", "r²SCAN single point with independent-particle optics (20 atoms, 75 k-points, 2,025-point k-mesh for the optics, 114 bands): 79 s on 16 vCPUs (AMD EPYC).", "r²SCAN single point with independent-particle optics (20 atoms, 75 k-points, 114 bands, k·p interpolation between the k-points): 51 s on 4 vCPUs (AMD EPYC).", "Together these used 4.5 vCPU-hours."]}}